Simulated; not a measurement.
{"formula": "Rb3Sr2RuO6", "space_group": "C2/m", "property": "relaxed structure and formation energy", "method": {"name": "r²SCAN", "program": "dft", "known_error": "On oxides and halides in our tests, it missed measured formation enthalpies by 0.07 eV per atom and volumes by 1% on average. Its competing phases and elements may have used any of our builds. Put on one zero, their energies agreed within 0.13 meV per atom in nine of ten, but about one magnetic run in fifty ended in another state."}, "notes": ["A learned potential took the relaxation's first steps, and DFT finished it. No distortion of lower symmetry was looked for, except any that an order of spins or orbitals brings, so the crystal may be unstable against one.", "The hull is built from a list of measured and predicted phases of these elements, in the same method. Most of those were relaxed by a learned potential and then loosely by DFT, which in a few left the potential's cell as it was.", "In our tests the cohesive energies of 22 transition metals missed by 0.4 eV per atom on average, and a compound carries its elements' errors in proportion.", "A label such as Rb1 counts that element's sites, in the structure's order.", "The formation energy is relative to bcc Rb, fcc Sr (ferromagnetic in r²SCAN, unlike the real metal; the moments lower that metal by about 8 meV per Sr atom), hcp Ru and O₂ molecules.", "Our list of phases has no other structure of this formula, so none was compared.", "Its gap is called direct or indirect in the zone of the magnetic cell, which is twice as large as the crystal's primitive cell and folds its bands.", "The calculation leaves out spin–orbit coupling, which is strong on Ru, and can change or remove the moments, and with them the order and any gap.", "r²SCAN can choose the wrong magnetic order, or give one to a crystal that really has none."], "caution": "Some of these results are doubtful; see the notes after them.", "structure": {"cell": {"a": 6.098, "b": 10.554, "c": 6.684, "beta": 107.63}, "sites": [["Rb", "2a", 0, 0, 0], ["Rb", "4g", 0, 0.3339, 0], ["Sr", "4h", 0, 0.1667, 0.5], ["Ru", "2d", 0, 0.5, 0.5], ["O", "4i", 0.2864, 0, 0.6795], ["O", "8j", 0.196, 0.3634, 0.6775]], "relaxed_in": "r²SCAN", "before_relaxation": {"source": "a calculated one from the Alexandria database", "space_group": "C2/m", "cell": {"a": 6.172, "b": 10.684, "c": 6.757, "beta": 107.66}, "sites": [["Rb", "2a", 0, 0, 0], ["Rb", "4g", 0, 0.3354, 0], ["Sr", "4h", 0, 0.1667, 0.5], ["Ru", "2d", 0, 0.5, 0.5], ["O", "4i", 0.2844, 0, 0.6797], ["O", "8j", 0.1971, 0.3626, 0.6781]]}}, "values": {"formation_energy_eV_per_atom": -1.944, "energy_above_hull_meV_per_atom": 11, "cohesive_energy_eV_per_atom": 4.37, "band_gap_eV": 1.71, "gap_is_direct": true, "least_direct_gap_eV": 1.71, "density_g_per_cm3": 5.09, "volume_Å3_per_atom": 17.08, "magnetic_order": "antiferromagnetic", "kind_of_order_is_decided_in_this_method": true, "net_moment_μB_per_formula_unit": 0.0, "dimensions_of_bonding": 3, "is_polar": false, "nearest_neighbours_Å": {"Ru–O": 2.01, "Sr–O": 2.51, "Rb–O": 2.77}, "neighbours": {"Rb1": "6 O (4 at 2.78 and 2 at 3.15 Å)", "Rb2": "6 O (2 at 2.77, 2 at 2.78 and 2 at 3.16 Å)", "Sr": "6 O at 2.51 Å", "Ru": "6 O (4 at 2.01 and 2 at 2.02 Å) [RuO₆ octahedron]", "O1": "1 Ru at 2.02 Å, 2 Sr at 2.51 Å and 3 Rb (2 at 2.77 and 1 at 3.15 Å)", "O2": "1 Ru at 2.01 Å, 2 Sr at 2.51 Å and 3 Rb (2 at 2.78 and 1 at 3.16 Å)"}, "shortest_distances_of_other_pairs_Å": {"Rb–Rb": 3.51, "Sr–Ru": 3.52, "Sr–Sr": 3.52, "Rb–Ru": 3.77, "Rb–Sr": 3.78}, "lowest_mixture_of_other_formulas": [{"formula": "Rb4RuO5", "space_group": "P-1", "share_of_atoms": 0.417, "formation_energy_eV_per_atom": -1.461, "structure_is_by_analogy": true}, {"formula": "SrO", "space_group": "Fm-3m", "share_of_atoms": 0.25, "formation_energy_eV_per_atom": -2.976, "structure_is_from": "the Materials Project"}, {"formula": "RbSr2RuO5", "space_group": "Immm", "share_of_atoms": 0.188, "formation_energy_eV_per_atom": -2.184, "structure_is_from": "Alexandria"}, {"formula": "Rb3RuO3", "space_group": "Cmcm", "share_of_atoms": 0.146, "formation_energy_eV_per_atom": -1.318, "structure_is_from": "Alexandria"}], "energy_above_that_mixture_meV_per_atom": 11}, "notes_on_the_results": {"notes": ["Through its 6 O, Sr shares edges with 3 Sr and 3 Ru. Through its 6 O, Ru shares edges with 6 Sr. That count leaves out Rb.", "Without a U, the gap in r²SCAN of a compound with moments on an open d shell can be several times too narrow."]}, "run_times": {"relaxation_and_ground_state": ["The learned potential PET-MAD, first guess at the structure, which DFT may not use (12 atoms): 11 s on 4 vCPUs (AMD EPYC).", "r²SCAN single point, 10 runs: from 7 s (12 atoms, 30 k-points, light settings) to 19 s (24 atoms, 16 k-points, spin-polarised, light settings) on 4 vCPUs (Intel Xeon), summing to 2.1 min.", "r²SCAN single point, 5 runs (spin-polarised): from 7 s (24 atoms, 18 k-points, light settings) to 32 s (24 atoms, 96 k-points) on 16 vCPUs (Intel Xeon), summing to 77 s.", "r²SCAN relaxation (12 atoms, 48 k-points, spin-polarised, 5 steps): 15 s on 16 vCPUs (Intel Xeon).", "r²SCAN single point with band energies, 2 runs (24 atoms, 96 k-points, spin-polarised): 65 s (bands at 75 k-points) and 69 s (bands at 82 k-points) on 16 vCPUs (Intel Xeon).", "Together these used 70 vCPU-minutes."]}}